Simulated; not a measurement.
{"formula": "Ba2AuIn2", "space_group": "Amm2", "property": "relaxed structure and formation energy", "method": {"name": "r²SCAN", "program": "dft", "known_error": "On alloys and other crystals with few anions or none in our tests, it missed measured formation enthalpies by 0.05 eV per atom and volumes by 1.5% on average. Its competing phases and elements may have used any of our builds. Put on one zero, their energies agreed within 0.13 meV per atom in nine of ten, but about one magnetic run in fifty ended in another state."}, "notes": ["A learned potential took the relaxation's first steps, and DFT finished it. No distortion of lower symmetry was looked for, except any that an order of spins or orbitals brings, so the crystal may be unstable against one.", "The values with spin–orbit coupling rest on a further run, with no atom moved. All the others leave it out.", "The hull is built from a list of measured and predicted phases of these elements, in the same method. Most of those were relaxed by a learned potential and then loosely by DFT, which in a few left the potential's cell as it was.", "In our tests the cohesive energies of 22 transition metals missed by 0.4 eV per atom on average, and a compound carries its elements' errors in proportion.", "The states at the Fermi level are averaged over about 0.1 eV.", "A label such as Ba1 counts that element's sites, in the structure's order.", "The formation energy is relative to bcc Ba, fcc Au and tetragonal In.", "Our list of phases has no other structure of this formula, so none was compared."], "values": {"formation_energy_eV_per_atom": -0.602, "energy_above_hull_meV_per_atom": 107, "cohesive_energy_eV_per_atom": 3.06, "band_gap_eV": 0.0, "states_at_fermi_level_per_eV_per_atom": 0.58, "unenhanced_sommerfeld_coefficient_mJ_per_K2_per_mol_of_atoms": 1.38, "density_g_per_cm3": 6.91, "volume_Å3_per_atom": 33.68, "magnetic_order": "none", "formation_energy_with_spin_orbit_eV_per_atom": -0.604, "band_gap_with_spin_orbit_eV": 0.0, "states_at_fermi_level_with_spin_orbit_per_eV_per_atom": 0.58, "dimensions_of_bonding": 3, "is_polar": true, "nearest_neighbours_Å": {"Au–In": 2.88, "Ba–Au": 3.5, "Ba–In": 3.52}, "neighbours": {"Ba1": "6 In (2 at 3.52 and 4 at 3.78 Å), 4 Au at 3.53 Å and 1 Ba at 3.81 Å", "Ba2": "2 Au at 3.50 Å, 8 In (4 at 3.52 and 4 at 3.84 Å) and 1 Ba at 3.81 Å", "Au": "3 In (2 at 2.88 and 1 at 3.10 Å) and 6 Ba (2 at 3.50 and 4 at 3.53 Å)", "In1": "1 Au at 3.10 Å, 1 In at 3.20 Å (Au–In–In 180°) and 8 Ba (4 at 3.78 and 4 at 3.84 Å)", "In2": "2 Au at 2.88 Å (117° apart), 1 In at 3.20 Å and 6 Ba at 3.52 Å"}, "lowest_mixture_of_other_formulas": [{"formula": "BaIn2", "space_group": "Imma", "share_of_atoms": 0.6, "formation_energy_eV_per_atom": -0.655, "structure_is_from": "the Materials Project"}, {"formula": "BaAu", "space_group": "Pnma", "share_of_atoms": 0.4, "formation_energy_eV_per_atom": -0.789, "structure_is_from": "the Materials Project"}], "energy_above_that_mixture_meV_per_atom": 107}, "structure": {"cell": {"a": 4.391, "b": 4.919, "c": 15.593}, "sites": [["Ba", "2a", 0, 0, 0], ["Ba", "2a", 0, 0, 0.2444], ["Au", "2b", 0.5, 0, 0.4194], ["In", "2b", 0.5, 0, 0.6184], ["In", "2b", 0.5, 0, 0.8233]], "relaxed_in": "r²SCAN", "before_relaxation": {"source": "a calculated one from the Alexandria database", "space_group": "Amm2", "cell": {"a": 4.355, "b": 4.964, "c": 15.871}, "sites": [["Ba", "2a", 0, 0, 0], ["Ba", "2a", 0, 0, 0.2434], ["Au", "2b", 0.5, 0, 0.4191], ["In", "2b", 0.5, 0, 0.6185], ["In", "2b", 0.5, 0, 0.8227]]}}, "notes_on_the_results": {"notes": ["No lower state came from starting with parallel or opposed spins."]}, "run_times": {"relaxation_and_ground_state": ["The learned potential PET-MAD, first guess at the structure, which DFT may not use (5 atoms): 12 s on 4 vCPUs (AMD EPYC).", "r²SCAN single point, 8 runs: from 14 s (5 atoms, 192 k-points, spin-polarised, light settings) to 54 s (10 atoms, 96 k-points, spin-polarised, light settings) on 4 vCPUs (Intel Xeon), summing to 3.2 min.", "r²SCAN single point, 2 runs (10 atoms, 96 k-points, spin-polarised, light settings): 37 to 40 s each on 16 vCPUs (Intel Xeon).", "r²SCAN relaxation (5 atoms, 224 k-points, 6 steps): 32 s on 4 vCPUs (Intel Xeon).", "r²SCAN single point with band energies (5 atoms, 280 k-points, bands at 220 k-points): 24 s on 4 vCPUs (Intel Xeon).", "r²SCAN single point with density of states (5 atoms, 140 k-points, 1,120-point k-mesh for the density of states): 23 s on 4 vCPUs (Intel Xeon).", "r²SCAN+SOC single point with density of states (5 atoms, 140 k-points, 1,120-point k-mesh for the density of states): 30 s on 16 vCPUs (Intel Xeon).", "Together these used 48 vCPU-minutes."]}}